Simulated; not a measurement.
{"formula": "C9H8N2O7", "space_group": "Fdd2", "property": "electric field gradients and quadrupole couplings", "method": {"name": "r²SCAN+rVV10", "program": "dft", "known_error": "In our tests on 74 crystals, 83 quadrupole couplings of various elements lay typically 10% from the measured ones, and within 25% four times in five, though small ones can be far off."}, "notes": ["The gradients are for atoms at rest. Vzz is the tensor's principal value of largest size. A coupling is the size of eQVzz/h, for the isotope's tabulated quadrupole moment Q (Stone, IAEA, INDC(NDS)-0833, 2021). A site's number counts its element's sites in the structure's order.", "Our tests had no ²H, and no ¹⁴N in a molecule. Where water or a CH₃, NH₃ or NH₄ group turns, a measured coupling is an average, and can be far smaller.", "The remaining notes are on the crystal's structure and ground state.", "In a crystal of molecules, the gap in r²SCAN+rVV10 was typically 35 to 45% narrower than by G₀W₀ in our tests."], "caution": "Some of these results are doubtful; see the notes after them.", "values": {"sites": {"C1": {"Vzz_1e21_V_per_m2": -2.07, "asymmetry": 0.77}, "C2": {"Vzz_1e21_V_per_m2": -3.72, "asymmetry": 0.97}, "C3": {"Vzz_1e21_V_per_m2": 1.23, "asymmetry": 0.83}, "C4": {"Vzz_1e21_V_per_m2": 1.17, "asymmetry": 0.84}, "C5": {"Vzz_1e21_V_per_m2": 3.7, "asymmetry": 0.95}, "H1": {"Vzz_1e21_V_per_m2": 2.66, "asymmetry": 0.03, "isotope": "2H", "quadrupole_coupling_size_MHz": 0.184, "highest_NQR_line_MHz": 0.139}, "H2": {"Vzz_1e21_V_per_m2": 2.77, "asymmetry": 0.05, "isotope": "2H", "quadrupole_coupling_size_MHz": 0.191, "highest_NQR_line_MHz": 0.146}, "H3": {"Vzz_1e21_V_per_m2": 2.65, "asymmetry": 0.03, "isotope": "2H", "quadrupole_coupling_size_MHz": 0.183, "highest_NQR_line_MHz": 0.139}, "H4": {"Vzz_1e21_V_per_m2": 2.85, "asymmetry": 0.04, "isotope": "2H", "quadrupole_coupling_size_MHz": 0.197, "highest_NQR_line_MHz": 0.15}, "O1": {"Vzz_1e21_V_per_m2": -13.0, "asymmetry": 0.18, "isotope": "17O", "quadrupole_coupling_size_MHz": 8.07, "highest_NQR_line_MHz": 2.4}, "O2": {"Vzz_1e21_V_per_m2": -15.2, "asymmetry": 0.03, "isotope": "17O", "quadrupole_coupling_size_MHz": 9.39, "highest_NQR_line_MHz": 2.82}, "O3": {"Vzz_1e21_V_per_m2": 21.6, "asymmetry": 0.75, "isotope": "17O", "quadrupole_coupling_size_MHz": 13.4, "highest_NQR_line_MHz": 3.69}, "O4": {"Vzz_1e21_V_per_m2": -14.6, "asymmetry": 0.1, "isotope": "17O", "quadrupole_coupling_size_MHz": 9.05, "highest_NQR_line_MHz": 2.71}, "N": {"Vzz_1e21_V_per_m2": 12.4, "asymmetry": 0.85, "Vzz_axis": "towards a neighbouring O", "isotope": "14N", "quadrupole_coupling_size_MHz": 6.14, "highest_NQR_line_MHz": 5.91}}}, "structure": {"cell": {"a": 13.173, "b": 14.254, "c": 10.178}, "sites": [["C", "8a", 0, 0, 0], ["C", "16b", 0.007, 0.2197, 0.2378], ["C", "16b", 0.0228, 0.136, 0.6166], ["C", "16b", 0.0657, 0.2342, 0.6438], ["C", "16b", 0.0777, 0.3683, 0.1861], ["H", "16b", 0.0116, 0.1233, 0.5118], ["H", "16b", 0.0689, 0.2775, 0.5555], ["H", "16b", 0.0707, 0.0796, 0.6549], ["H", "16b", 0.1084, 0.4836, 0.9358], ["O", "8a", 0, 0, 0.8833], ["O", "16b", 0.0053, 0.1432, 0.2881], ["O", "16b", 0.0808, 0.0144, 0.081], ["O", "16b", 0.1068, 0.1779, 0.9358], ["N", "16b", 0.0845, 0.2854, 0.2569]], "relaxed_in": "r²SCAN+rVV10", "starting_structure": "a measured one from the Crystallography Open Database"}, "ground_state": {"method": "r²SCAN+rVV10", "program": "dft", "energy_above_hull_meV_per_atom": 323, "magnetic_order": "none"}, "notes_on_the_results": {"notes": ["By Löwdin's projections, N's p orbital along the axis of Vzz holds 0.92 electrons, and the two across it 1.40 each on average. These counts move charge from anions to cations, so they compare only between sites with like neighbours, and to about 0.03 electron. In our tests such counts followed large changes of a gradient, but not always those of about 10%.", "Where the asymmetry is near 1, Vzz's sign and axis say little."]}, "run_times": {"this_property": ["r²SCAN+rVV10 single point with electric field gradients (52 atoms, 105 k-points): 50 s on 16 vCPUs (Intel Xeon).", "r²SCAN+rVV10 single point (52 atoms, 105 k-points): 33 s on 16 vCPUs (Intel Xeon).", "Together these used 22 vCPU-minutes."]}}